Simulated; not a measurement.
{"formula": "LaRuCu", "space_group": "Imma", "property": "Mössbauer parameters", "of": {"nucleus": "99Ru"}, "method": {"name": "r²SCAN", "program": "dft", "known_error": "In our tests its isomer shifts missed 11 measured ones by 0.06 mm/s on average, of a range of 1.9."}, "notes": ["The parameters are for atoms at rest. Velocities are for the γ ray of 89.4 keV. The coupling is eQVzz, for the excited level's tabulated quadrupole moment Q of +231 mb (Stone, IAEA, INDC(NDS)-0833, 2021).", "The isomer shift is against Ru metal, from the density at the nucleus by a straight line that is fitted to the measured shifts of 11 sites. Four of those are complex ions, which we calculated in salts of our own choice. We haven't compared this nucleus's calculated couplings with measured ones."], "structure": {"cell": {"a": 5.099, "b": 5.342, "c": 7.993}, "sites": [["La", "4e", 0, 0.25, 0.6268], ["Ru", "4a", 0, 0, 0], ["Cu", "4c", 0.25, 0.25, 0.25]], "relaxed_in": "r²SCAN", "starting_structure": "a calculated one from the Alexandria database"}, "values": {"sites": {"Ru": {"isomer_shift_mm_per_s": -0.05, "quadrupole_coupling_mm_per_s": -0.41, "Vzz_1e21_V_per_m2": -5.32, "asymmetry": 0.37, "Vzz_axis": "at 45° to its shortest bond (to Ru)"}}}, "ground_state": {"method": "r²SCAN", "program": "dft", "energy_above_hull_meV_per_atom": 7, "magnetic_order": "none"}, "notes_on_the_results": {"notes": ["By Löwdin's projections, Ru's d orbitals hold 7.46 electrons, and dxy + dx²−y² − (dxz + dyz)/2 − dz² is +0.24, with z along the axis of Vzz. These counts move charge from anions to cations, so they compare only between sites with like neighbours, and to about 0.03 electron. A positive imbalance makes Vzz more positive, but uneven p orbitals, which aren't counted, often outweigh it."]}, "run_times": {"this_property": ["r²SCAN single point with electric field gradients, 2 runs (6 atoms): 13 s (1,944 k-points) and 25 s (3,840 k-points) on 16 vCPUs (AMD EPYC).", "r²SCAN single point (6 atoms, 800 k-points): 28 s on 4 vCPUs (AMD EPYC).", "Together these used 12 vCPU-minutes."]}}